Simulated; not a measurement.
{"series": "Short-range repulsion between Li and another atom", "what_changes": "the other atom's element", "about": "These values are gathered from the members' own records, and the series may have further members that aren't given here. A pair of members is compared in the methods that have both. The methods disagree on it if two put it in opposite orders, each by more than any stated margin, and it's otherwise too close to tell if one is within that margin. Signs are counted likewise. A percentage is null where the mean size is within the margin. Agreement between methods doesn't show that they're right.", "quantities": [{"quantity": "the closest approach at 10 eV, in Å", "methods_and_checks": [{"for": ["H", "He", "Li", "Be", "B", "C", "N", "O", "F", "Ne", "Na", "Mg", "Al", "Si", "S", "Cl", "Ar", "K", "Ca", "Sc", "Ti", "V", "Cr", "Mn", "Fe", "Co", "Ni", "Cu", "Zn", "Ga", "Ge", "As", "Se", "Br", "Kr", "Sr", "Y", "Zr", "Nb", "Mo", "Ru", "Rh", "Pd", "Ag", "Cd", "In", "Sb", "Te", "I", "Xe", "Cs", "Ba", "Lu", "Hf", "Ta", "W", "Re", "Os", "Ir", "Pt", "Au", "Hg", "Tl", "Pb", "Bi"], "about": "All-electron calculations in PySCF, spin-unrestricted, with scalar relativity (spin-free X2C), Gaussian nuclei, density fitting and no spin–orbit coupling. The basis is Dyall's uncontracted all-electron triple-zeta one, to which we added even-tempered diffuse functions, and d and f functions in its gaps. It has no counterpoise correction. Of the functionals, r²SCAN is the main one, and only ωB97M-V has a term for dispersion. At each distance r²SCAN searched the spins and the numbers of filled σ, π, δ and φ orbitals, in the like double-zeta basis, with real orbitals and the symmetry C2v. It moved one electron at a time, tried the neighbouring distances' configurations and orbitals, and tried opposite spins on the two atoms. The other methods ranked up to twelve of its configurations within 2 eV of its lowest, in that basis. Its own lowest few and each of theirs were then run in the triple-zeta basis, where each method gives its lowest. They all start from r²SCAN's orbitals, so they can miss a state that it puts higher or lacks, as where Hartree–Fock would part the two spins further, or slide into another of the same symmetry. No solution's stability was tested, so one may be a saddle point, and too high. For each free atom, up to eight within 2 eV were run in every method. A d-block atom was also run from every high-spin filling of its s and d orbitals, and of their hybrids. Under about 100 eV, Hartree–Fock then made a like search of its own for the pair, and gives the lower of its two results. MP2 and CCSD(T) weren't run on that search's states. The turning point of a head-on collision with that energy in the centre-of-mass frame, by interpolating each method's energies. MP2 and CCSD(T) freeze the inner shells of heavy pairs. Hartree–Fock has no correlation, so it's also tallied apart. Pairs of noble gases missed our check against 26 curves of 14 pairs, which were fitted to the scattering of fast beams between 1954 and 1974, and mostly come from one review (Leonas, Sov. Phys. Usp. 15, 266 (1973)). At the middles of those curves, from 0.4 to 78 eV, r²SCAN's closest approach is off by a mean 5.4% (the mark was 5%, the signed mean is +3.7% and the worst 13%), CCSD(T)'s by 5.4% and the ZBL formula's by 9.7%. In its changes between pairs, of a mean 0.61 Å, r²SCAN is off by 21% (the mark was a third), with the right sign in 219 of the 222 over 0.1 Å. Other pairs are unchecked."}, {"for": ["Tc"], "about": "All-electron calculations in PySCF, spin-unrestricted, with scalar relativity (spin-free X2C), Gaussian nuclei, density fitting and no spin–orbit coupling. The basis is Dyall's uncontracted all-electron triple-zeta one, to which we added even-tempered diffuse functions, and d and f functions in its gaps. It has no counterpoise correction. Of the functionals, r²SCAN is the main one, and only ωB97M-V has a term for dispersion. At each distance r²SCAN searched the spins and the numbers of filled σ, π, δ and φ orbitals, in the like double-zeta basis, with real orbitals and the symmetry C2v. It moved one electron at a time, tried the neighbouring distances' configurations and orbitals, and tried opposite spins on the two atoms. The other methods ranked up to twelve of its configurations within 2 eV of its lowest, in that basis. Its own lowest few and each of theirs were then run in the triple-zeta basis, where each method gives its lowest. They all start from r²SCAN's orbitals, so they can miss a state that it puts higher or lacks, as where Hartree–Fock would part the two spins further, or slide into another of the same symmetry. No solution's stability was tested, so one may be a saddle point, and too high. For each free atom, up to eight within 2 eV were run in every method. A d-block atom was also run from every high-spin filling of its s and d orbitals, and of their hybrids. Under about 100 eV, Hartree–Fock then made a like search of its own for the pair, and gives the lower of its two results. MP2 and CCSD(T) weren't run on that search's states. Since r²SCAN doesn't keep Tc's d⁵s², every method, with MP2 and CCSD(T), was also run under about 15 eV from the free atoms' Hartree–Fock orbitals, with Tc in that state and any spins opposed, and gives its lowest result. The turning point of a head-on collision with that energy in the centre-of-mass frame, by interpolating each method's energies. MP2 and CCSD(T) freeze the inner shells of heavy pairs. Hartree–Fock has no correlation, so it's also tallied apart. Pairs of noble gases missed our check against 26 curves of 14 pairs, which were fitted to the scattering of fast beams between 1954 and 1974, and mostly come from one review (Leonas, Sov. Phys. Usp. 15, 266 (1973)). At the middles of those curves, from 0.4 to 78 eV, r²SCAN's closest approach is off by a mean 5.4% (the mark was 5%, the signed mean is +3.7% and the worst 13%), CCSD(T)'s by 5.4% and the ZBL formula's by 9.7%. In its changes between pairs, of a mean 0.61 Å, r²SCAN is off by 21% (the mark was a third), with the right sign in 219 of the 222 over 0.1 Å. Other pairs are unchecked."}], "members": [{"member": "H", "r²SCAN": 0.635, "LDA": 0.625, "PBE0": 0.636, "ωB97M-V": 0.629, "Hartree–Fock": 0.661, "MP2": 0.639, "CCSD(T)": 0.633}, {"member": "He", "r²SCAN": 0.771, "LDA": 0.763, "PBE0": 0.769, "ωB97M-V": 0.769, "Hartree–Fock": 0.774, "MP2": 0.77, "CCSD(T)": 0.77}, {"member": "Li", "r²SCAN": 0.854, "LDA": 0.843, "PBE0": 0.855, "ωB97M-V": 0.854, "Hartree–Fock": 0.864, "MP2": 0.857, "CCSD(T)": 0.842}, {"member": "Be", "r²SCAN": 0.933, "LDA": 0.926, "PBE0": 0.944, "ωB97M-V": 0.968, "Hartree–Fock": 0.938, "MP2": 0.949, "CCSD(T)": 0.964}, {"member": "B", "r²SCAN": 0.928, "LDA": 0.913, "PBE0": 0.933, "ωB97M-V": 0.937, "Hartree–Fock": 0.956, "MP2": 0.941, "CCSD(T)": 0.942}, {"member": "C", "r²SCAN": 0.92, "LDA": 0.894, "PBE0": 0.917, "ωB97M-V": 0.915, "Hartree–Fock": 0.964, "MP2": 0.926, "CCSD(T)": 0.925}, {"member": "N", "r²SCAN": 0.913, "LDA": 0.876, "PBE0": 0.906, "ωB97M-V": 0.898, "Hartree–Fock": 0.978, "MP2": 0.913, "CCSD(T)": 0.911}, {"member": "O", "r²SCAN": 0.884, "LDA": 0.862, "PBE0": 0.884, "ωB97M-V": 0.884, "Hartree–Fock": 0.921, "MP2": 0.887, "CCSD(T)": 0.889}, {"member": "F", "r²SCAN": 0.88, "LDA": 0.861, "PBE0": 0.88, "ωB97M-V": 0.879, "Hartree–Fock": 0.907, "MP2": 0.878, "CCSD(T)": 0.881}, {"member": "Ne", "r²SCAN": 0.99, "LDA": 0.978, "PBE0": 0.989, "ωB97M-V": 0.99, "Hartree–Fock": 0.994, "MP2": 0.991, "CCSD(T)": 0.99}, {"member": "Na", "r²SCAN": 1.047, "LDA": 1.029, "PBE0": 1.045, "ωB97M-V": 1.039, "Hartree–Fock": 1.069, "MP2": 1.046, "CCSD(T)": 1.037}, {"member": "Mg", "r²SCAN": 1.149, "LDA": 1.138, "PBE0": 1.154, "ωB97M-V": 1.162, "Hartree–Fock": 1.172, "MP2": 1.164, "CCSD(T)": 1.154}, {"member": "Al", "r²SCAN": 1.138, "LDA": 1.125, "PBE0": 1.143, "ωB97M-V": 1.148, "Hartree–Fock": 1.162, "MP2": 1.152, "CCSD(T)": 1.147}, {"member": "Si", "r²SCAN": 1.145, "LDA": 1.119, "PBE0": 1.144, "ωB97M-V": 1.14, "Hartree–Fock": 1.188, "MP2": 1.153, "CCSD(T)": 1.148}, {"member": "S", "r²SCAN": 1.129, "LDA": 1.107, "PBE0": 1.128, "ωB97M-V": 1.125, "Hartree–Fock": 1.165, "MP2": 1.133, "CCSD(T)": 1.133}, {"member": "Cl", "r²SCAN": 1.134, "LDA": 1.115, "PBE0": 1.132, "ωB97M-V": 1.13, "Hartree–Fock": 1.161, "MP2": 1.132, "CCSD(T)": 1.134}, {"member": "Ar", "r²SCAN": 1.247, "LDA": 1.228, "PBE0": 1.244, "ωB97M-V": 1.246, "Hartree–Fock": 1.26, "MP2": 1.246, "CCSD(T)": 1.246}, {"member": "K", "r²SCAN": 1.266, "LDA": 1.24, "PBE0": 1.262, "ωB97M-V": 1.257, "Hartree–Fock": 1.299, "MP2": 1.264, "CCSD(T)": 1.258}, {"member": "Ca", "r²SCAN": 1.251, "LDA": 1.234, "PBE0": 1.262, "ωB97M-V": 1.267, "Hartree–Fock": 1.31, "MP2": 1.291, "CCSD(T)": 1.28}, {"member": "Sc", "r²SCAN": 1.173, "LDA": 1.147, "PBE0": 1.176, "ωB97M-V": 1.18, "Hartree–Fock": 1.222, "MP2": 1.194, "CCSD(T)": 1.189}, {"member": "Ti", "r²SCAN": 1.149, "LDA": 1.111, "PBE0": 1.147, "ωB97M-V": 1.147, "Hartree–Fock": 1.204, "MP2": 1.158, "CCSD(T)": 1.154}, {"member": "V", "r²SCAN": 1.138, "LDA": 1.095, "PBE0": 1.136, "ωB97M-V": 1.122, "Hartree–Fock": 1.195, "MP2": 1.132, "CCSD(T)": 1.129}, {"member": "Cr", "r²SCAN": 1.155, "LDA": 1.107, "PBE0": 1.155, "ωB97M-V": 1.136, "Hartree–Fock": 1.194, "MP2": 1.16, "CCSD(T)": 1.144}, {"member": "Mn", "r²SCAN": 1.118, "LDA": 1.063, "PBE0": 1.127, "ωB97M-V": 1.123, "Hartree–Fock": 1.239, "MP2": 1.129, "CCSD(T)": 1.141}, {"member": "Fe", "r²SCAN": 1.066, "LDA": 1.025, "PBE0": 1.073, "ωB97M-V": 1.074, "Hartree–Fock": 1.163, "MP2": 1.06, "CCSD(T)": 1.078}, {"member": "Co", "r²SCAN": 1.041, "LDA": 1.0, "PBE0": 1.052, "ωB97M-V": 1.055, "Hartree–Fock": 1.15, "MP2": 1.05, "CCSD(T)": 1.054}, {"member": "Ni", "r²SCAN": 1.027, "LDA": 0.993, "PBE0": 1.033, "ωB97M-V": 1.035, "Hartree–Fock": 1.148, "MP2": 1.041, "CCSD(T)": 1.031}, {"member": "Cu", "r²SCAN": 1.064, "LDA": 1.043, "PBE0": 1.071, "ωB97M-V": 1.067, "Hartree–Fock": 1.113, "MP2": 1.07, "CCSD(T)": 1.065}, {"member": "Zn", "r²SCAN": 1.182, "LDA": 1.168, "PBE0": 1.19, "ωB97M-V": 1.19, "Hartree–Fock": 1.214, "MP2": 1.196, "CCSD(T)": 1.192}, {"member": "Ga", "r²SCAN": 1.181, "LDA": 1.166, "PBE0": 1.188, "ωB97M-V": 1.189, "Hartree–Fock": 1.211, "MP2": 1.192, "CCSD(T)": 1.19}, {"member": "Ge", "r²SCAN": 1.196, "LDA": 1.172, "PBE0": 1.2, "ωB97M-V": 1.196, "Hartree–Fock": 1.242, "MP2": 1.204, "CCSD(T)": 1.201}, {"member": "As", "r²SCAN": 1.209, "LDA": 1.173, "PBE0": 1.208, "ωB97M-V": 1.199, "Hartree–Fock": 1.269, "MP2": 1.213, "CCSD(T)": 1.207}, {"member": "Se", "r²SCAN": 1.205, "LDA": 1.183, "PBE0": 1.206, "ωB97M-V": 1.204, "Hartree–Fock": 1.242, "MP2": 1.209, "CCSD(T)": 1.209}, {"member": "Br", "r²SCAN": 1.22, "LDA": 1.201, "PBE0": 1.219, "ωB97M-V": 1.218, "Hartree–Fock": 1.249, "MP2": 1.219, "CCSD(T)": 1.221}, {"member": "Kr", "r²SCAN": 1.344, "LDA": 1.323, "PBE0": 1.341, "ωB97M-V": 1.343, "Hartree–Fock": 1.36, "MP2": 1.342, "CCSD(T)": 1.342}, {"member": "Sr", "r²SCAN": 1.368, "LDA": 1.353, "PBE0": 1.377, "ωB97M-V": 1.384, "Hartree–Fock": 1.414, "MP2": 1.401, "CCSD(T)": 1.39}, {"member": "Y", "r²SCAN": 1.298, "LDA": 1.274, "PBE0": 1.297, "ωB97M-V": 1.302, "Hartree–Fock": 1.331, "MP2": 1.314, "CCSD(T)": 1.307}, {"member": "Zr", "r²SCAN": 1.269, "LDA": 1.228, "PBE0": 1.258, "ωB97M-V": 1.258, "Hartree–Fock": 1.308, "MP2": 1.267, "CCSD(T)": 1.264}, {"member": "Nb", "r²SCAN": 1.254, "LDA": 1.201, "PBE0": 1.24, "ωB97M-V": 1.225, "Hartree–Fock": 1.304, "MP2": 1.231, "CCSD(T)": 1.226}, {"member": "Mo", "r²SCAN": 1.254, "LDA": 1.206, "PBE0": 1.247, "ωB97M-V": 1.233, "Hartree–Fock": 1.337, "MP2": 1.249, "CCSD(T)": 1.242}, {"member": "Tc", "r²SCAN": 1.195, "LDA": 1.153, "PBE0": 1.188, "ωB97M-V": 1.184, "Hartree–Fock": 1.281, "MP2": 1.197, "CCSD(T)": 1.198}, {"member": "Ru", "r²SCAN": 1.166, "LDA": 1.128, "PBE0": 1.166, "ωB97M-V": 1.157, "Hartree–Fock": 1.236, "MP2": 1.16, "CCSD(T)": 1.163}, {"member": "Rh", "r²SCAN": 1.143, "LDA": 1.106, "PBE0": 1.143, "ωB97M-V": 1.137, "Hartree–Fock": 1.218, "MP2": 1.124, "CCSD(T)": 1.139}, {"member": "Pd", "r²SCAN": 1.158, "LDA": 1.138, "PBE0": 1.165, "ωB97M-V": 1.171, "Hartree–Fock": 1.197, "MP2": 1.16, "CCSD(T)": 1.162}, {"member": "Ag", "r²SCAN": 1.212, "LDA": 1.189, "PBE0": 1.216, "ωB97M-V": 1.215, "Hartree–Fock": 1.253, "MP2": 1.209, "CCSD(T)": 1.21}, {"member": "Cd", "r²SCAN": 1.31, "LDA": 1.294, "PBE0": 1.316, "ωB97M-V": 1.314, "Hartree–Fock": 1.339, "MP2": 1.319, "CCSD(T)": 1.317}, {"member": "In", "r²SCAN": 1.308, "LDA": 1.291, "PBE0": 1.313, "ωB97M-V": 1.312, "Hartree–Fock": 1.337, "MP2": 1.315, "CCSD(T)": 1.314}, {"member": "Sb", "r²SCAN": 1.341, "LDA": 1.302, "PBE0": 1.337, "ωB97M-V": 1.328, "Hartree–Fock": 1.399, "MP2": 1.34, "CCSD(T)": 1.336}, {"member": "Te", "r²SCAN": 1.331, "LDA": 1.306, "PBE0": 1.331, "ωB97M-V": 1.329, "Hartree–Fock": 1.37, "MP2": 1.332, "CCSD(T)": 1.332}, {"member": "I", "r²SCAN": 1.345, "LDA": 1.324, "PBE0": 1.344, "ωB97M-V": 1.344, "Hartree–Fock": 1.377, "MP2": 1.342, "CCSD(T)": 1.344}, {"member": "Xe", "r²SCAN": 1.476, "LDA": 1.452, "PBE0": 1.472, "ωB97M-V": 1.475, "Hartree–Fock": 1.496, "MP2": 1.472, "CCSD(T)": 1.472}, {"member": "Cs", "r²SCAN": 1.495, "LDA": 1.466, "PBE0": 1.492, "ωB97M-V": 1.486, "Hartree–Fock": 1.533, "MP2": 1.491, "CCSD(T)": 1.486}, {"member": "Ba", "r²SCAN": 1.447, "LDA": 1.439, "PBE0": 1.456, "ωB97M-V": 1.473, "Hartree–Fock": 1.494, "MP2": 1.484, "CCSD(T)": 1.481}, {"member": "Lu", "r²SCAN": 1.288, "LDA": 1.267, "PBE0": 1.295, "ωB97M-V": 1.298, "Hartree–Fock": 1.327, "MP2": 1.303, "CCSD(T)": 1.299}, {"member": "Hf", "r²SCAN": 1.273, "LDA": 1.242, "PBE0": 1.273, "ωB97M-V": 1.275, "Hartree–Fock": 1.323, "MP2": 1.279, "CCSD(T)": 1.275}, {"member": "Ta", "r²SCAN": 1.253, "LDA": 1.212, "PBE0": 1.248, "ωB97M-V": 1.248, "Hartree–Fock": 1.317, "MP2": 1.241, "CCSD(T)": 1.246}, {"member": "W", "r²SCAN": 1.264, "LDA": 1.216, "PBE0": 1.26, "ωB97M-V": 1.246, "Hartree–Fock": 1.35, "MP2": 1.251, "CCSD(T)": 1.247}, {"member": "Re", "r²SCAN": 1.246, "LDA": 1.206, "PBE0": 1.247, "ωB97M-V": 1.249, "Hartree–Fock": 1.344, "MP2": 1.249, "CCSD(T)": 1.252}, {"member": "Os", "r²SCAN": 1.215, "LDA": 1.179, "PBE0": 1.216, "ωB97M-V": 1.218, "Hartree–Fock": 1.273, "MP2": 1.212, "CCSD(T)": 1.218}, {"member": "Ir", "r²SCAN": 1.199, "LDA": 1.159, "PBE0": 1.197, "ωB97M-V": 1.197, "Hartree–Fock": 1.253, "MP2": 1.181, "CCSD(T)": 1.196}, {"member": "Pt", "r²SCAN": 1.189, "LDA": 1.165, "PBE0": 1.193, "ωB97M-V": 1.195, "Hartree–Fock": 1.238, "MP2": 1.181, "CCSD(T)": 1.188}, {"member": "Au", "r²SCAN": 1.238, "LDA": 1.217, "PBE0": 1.244, "ωB97M-V": 1.245, "Hartree–Fock": 1.283, "MP2": 1.234, "CCSD(T)": 1.237}, {"member": "Hg", "r²SCAN": 1.357, "LDA": 1.339, "PBE0": 1.361, "ωB97M-V": 1.358, "Hartree–Fock": 1.384, "MP2": 1.373, "CCSD(T)": 1.373}, {"member": "Tl", "r²SCAN": 1.356, "LDA": 1.337, "PBE0": 1.36, "ωB97M-V": 1.358, "Hartree–Fock": 1.384, "MP2": 1.369, "CCSD(T)": 1.369}, {"member": "Pb", "r²SCAN": 1.374, "LDA": 1.346, "PBE0": 1.374, "ωB97M-V": 1.368, "Hartree–Fock": 1.404, "MP2": 1.375, "CCSD(T)": 1.373}, {"member": "Bi", "r²SCAN": 1.392, "LDA": 1.352, "PBE0": 1.386, "ωB97M-V": 1.377, "Hartree–Fock": 1.446, "MP2": 1.389, "CCSD(T)": 1.385}], "agreement": {"margin": 0.005, "all methods but Hartree–Fock": {"on_each_member's_sign": {"agree": 66, "disagree": 0}, "on_each_pair's_order": {"agree": 2014, "disagree": 51, "too_close_to_tell": 80}}, "all methods": {"on_each_member's_sign": {"agree": 66, "disagree": 0}, "on_each_pair's_order": {"agree": 1935, "disagree": 133, "too_close_to_tell": 77}}, "LDA against r²SCAN": {"on_each_member's_sign": {"agree": 66, "disagree": 0}, "on_each_pair's_order": {"agree": 2050, "disagree": 26, "too_close_to_tell": 69}, "mean_difference": -0.0267, "mean_absolute_difference_as_percent_of_the_mean_size": 2.3, "mean_absolute_difference_in_changes_between_members_as_percent_of_their_mean_size": 7.5}, "PBE0 against r²SCAN": {"on_each_member's_sign": {"agree": 66, "disagree": 0}, "on_each_pair's_order": {"agree": 2074, "disagree": 2, "too_close_to_tell": 69}, "mean_difference": 0.000985, "mean_absolute_difference_as_percent_of_the_mean_size": 0.4, "mean_absolute_difference_in_changes_between_members_as_percent_of_their_mean_size": 3.2}, "ωB97M-V against r²SCAN": {"on_each_member's_sign": {"agree": 66, "disagree": 0}, "on_each_pair's_order": {"agree": 2057, "disagree": 19, "too_close_to_tell": 69}, "mean_difference": -0.000333, "mean_absolute_difference_as_percent_of_the_mean_size": 0.7, "mean_absolute_difference_in_changes_between_members_as_percent_of_their_mean_size": 6.4}, "MP2 against r²SCAN": {"on_each_member's_sign": {"agree": 66, "disagree": 0}, "on_each_pair's_order": {"agree": 2050, "disagree": 18, "too_close_to_tell": 77}, "mean_difference": 0.00377, "mean_absolute_difference_as_percent_of_the_mean_size": 0.7, "mean_absolute_difference_in_changes_between_members_as_percent_of_their_mean_size": 6.7}, "CCSD(T) against r²SCAN": {"on_each_member's_sign": {"agree": 66, "disagree": 0}, "on_each_pair's_order": {"agree": 2059, "disagree": 16, "too_close_to_tell": 70}, "mean_difference": 0.00267, "mean_absolute_difference_as_percent_of_the_mean_size": 0.7, "mean_absolute_difference_in_changes_between_members_as_percent_of_their_mean_size": 6.3}, "Hartree–Fock against r²SCAN": {"on_each_member's_sign": {"agree": 66, "disagree": 0}, "on_each_pair's_order": {"agree": 2000, "disagree": 73, "too_close_to_tell": 72}, "mean_difference": 0.0456, "mean_absolute_difference_as_percent_of_the_mean_size": 3.9, "mean_absolute_difference_in_changes_between_members_as_percent_of_their_mean_size": 15.3}}}, {"quantity": "the closest approach at 100 eV, in Å", "methods_and_checks": [{"for": ["H", "He", "Li", "Be", "B", "C", "N", "O", "F", "Ne", "Na", "Mg", "Al", "Si", "S", "Cl", "Ar", "K", "Ca", "Sc", "Ti", "V", "Cr", "Mn", "Fe", "Co", "Ni", "Cu", "Zn", "Ga", "Ge", "As", "Se", "Br", "Kr", "Sr", "Y", "Zr", "Nb", "Mo", "Ru", "Rh", "Pd", "Ag", "Cd", "In", "Sb", "Te", "I", "Xe", "Cs", "Ba", "Lu", "Hf", "Ta", "W", "Re", "Os", "Ir", "Pt", "Au", "Hg", "Tl", "Pb", "Bi"], "about": "All-electron calculations in PySCF, spin-unrestricted, with scalar relativity (spin-free X2C), Gaussian nuclei, density fitting and no spin–orbit coupling. The basis is Dyall's uncontracted all-electron triple-zeta one, to which we added even-tempered diffuse functions, and d and f functions in its gaps. It has no counterpoise correction. Of the functionals, r²SCAN is the main one, and only ωB97M-V has a term for dispersion. At each distance r²SCAN searched the spins and the numbers of filled σ, π, δ and φ orbitals, in the like double-zeta basis, with real orbitals and the symmetry C2v. It moved one electron at a time, tried the neighbouring distances' configurations and orbitals, and tried opposite spins on the two atoms. The other methods ranked up to twelve of its configurations within 2 eV of its lowest, in that basis. Its own lowest few and each of theirs were then run in the triple-zeta basis, where each method gives its lowest. They all start from r²SCAN's orbitals, so they can miss a state that it puts higher or lacks, as where Hartree–Fock would part the two spins further, or slide into another of the same symmetry. No solution's stability was tested, so one may be a saddle point, and too high. For each free atom, up to eight within 2 eV were run in every method. A d-block atom was also run from every high-spin filling of its s and d orbitals, and of their hybrids. Under about 100 eV, Hartree–Fock then made a like search of its own for the pair, and gives the lower of its two results. MP2 and CCSD(T) weren't run on that search's states. The turning point of a head-on collision with that energy in the centre-of-mass frame, by interpolating each method's energies. MP2 and CCSD(T) freeze the inner shells of heavy pairs. Hartree–Fock has no correlation, so it's also tallied apart. Pairs of noble gases missed our check against 26 curves of 14 pairs, which were fitted to the scattering of fast beams between 1954 and 1974, and mostly come from one review (Leonas, Sov. Phys. Usp. 15, 266 (1973)). At the middles of those curves, from 0.4 to 78 eV, r²SCAN's closest approach is off by a mean 5.4% (the mark was 5%, the signed mean is +3.7% and the worst 13%), CCSD(T)'s by 5.4% and the ZBL formula's by 9.7%. In its changes between pairs, of a mean 0.61 Å, r²SCAN is off by 21% (the mark was a third), with the right sign in 219 of the 222 over 0.1 Å. Other pairs are unchecked."}, {"for": ["Tc"], "about": "All-electron calculations in PySCF, spin-unrestricted, with scalar relativity (spin-free X2C), Gaussian nuclei, density fitting and no spin–orbit coupling. The basis is Dyall's uncontracted all-electron triple-zeta one, to which we added even-tempered diffuse functions, and d and f functions in its gaps. It has no counterpoise correction. Of the functionals, r²SCAN is the main one, and only ωB97M-V has a term for dispersion. At each distance r²SCAN searched the spins and the numbers of filled σ, π, δ and φ orbitals, in the like double-zeta basis, with real orbitals and the symmetry C2v. It moved one electron at a time, tried the neighbouring distances' configurations and orbitals, and tried opposite spins on the two atoms. The other methods ranked up to twelve of its configurations within 2 eV of its lowest, in that basis. Its own lowest few and each of theirs were then run in the triple-zeta basis, where each method gives its lowest. They all start from r²SCAN's orbitals, so they can miss a state that it puts higher or lacks, as where Hartree–Fock would part the two spins further, or slide into another of the same symmetry. No solution's stability was tested, so one may be a saddle point, and too high. For each free atom, up to eight within 2 eV were run in every method. A d-block atom was also run from every high-spin filling of its s and d orbitals, and of their hybrids. Under about 100 eV, Hartree–Fock then made a like search of its own for the pair, and gives the lower of its two results. MP2 and CCSD(T) weren't run on that search's states. Since r²SCAN doesn't keep Tc's d⁵s², every method, with MP2 and CCSD(T), was also run under about 15 eV from the free atoms' Hartree–Fock orbitals, with Tc in that state and any spins opposed, and gives its lowest result. The turning point of a head-on collision with that energy in the centre-of-mass frame, by interpolating each method's energies. MP2 and CCSD(T) freeze the inner shells of heavy pairs. Hartree–Fock has no correlation, so it's also tallied apart. Pairs of noble gases missed our check against 26 curves of 14 pairs, which were fitted to the scattering of fast beams between 1954 and 1974, and mostly come from one review (Leonas, Sov. Phys. Usp. 15, 266 (1973)). At the middles of those curves, from 0.4 to 78 eV, r²SCAN's closest approach is off by a mean 5.4% (the mark was 5%, the signed mean is +3.7% and the worst 13%), CCSD(T)'s by 5.4% and the ZBL formula's by 9.7%. In its changes between pairs, of a mean 0.61 Å, r²SCAN is off by 21% (the mark was a third), with the right sign in 219 of the 222 over 0.1 Å. Other pairs are unchecked."}], "members": [{"member": "H", "r²SCAN": 0.193, "LDA": 0.194, "PBE0": 0.193, "ωB97M-V": 0.193, "Hartree–Fock": 0.194, "MP2": 0.194, "CCSD(T)": 0.193}, {"member": "He", "r²SCAN": 0.303, "LDA": 0.301, "PBE0": 0.303, "ωB97M-V": 0.302, "Hartree–Fock": 0.305, "MP2": 0.304, "CCSD(T)": 0.304}, {"member": "Li", "r²SCAN": 0.366, "LDA": 0.364, "PBE0": 0.366, "ωB97M-V": 0.365, "Hartree–Fock": 0.369, "MP2": 0.367, "CCSD(T)": 0.366}, {"member": "Be", "r²SCAN": 0.397, "LDA": 0.396, "PBE0": 0.398, "ωB97M-V": 0.399, "Hartree–Fock": 0.399, "MP2": 0.399, "CCSD(T)": 0.399}, {"member": "B", "r²SCAN": 0.412, "LDA": 0.41, "PBE0": 0.412, "ωB97M-V": 0.412, "Hartree–Fock": 0.414, "MP2": 0.412, "CCSD(T)": 0.413}, {"member": "C", "r²SCAN": 0.419, "LDA": 0.417, "PBE0": 0.419, "ωB97M-V": 0.419, "Hartree–Fock": 0.422, "MP2": 0.419, "CCSD(T)": 0.42}, {"member": "N", "r²SCAN": 0.421, "LDA": 0.418, "PBE0": 0.421, "ωB97M-V": 0.421, "Hartree–Fock": 0.425, "MP2": 0.421, "CCSD(T)": 0.421}, {"member": "O", "r²SCAN": 0.431, "LDA": 0.428, "PBE0": 0.431, "ωB97M-V": 0.431, "Hartree–Fock": 0.434, "MP2": 0.431, "CCSD(T)": 0.431}, {"member": "F", "r²SCAN": 0.46, "LDA": 0.455, "PBE0": 0.459, "ωB97M-V": 0.459, "Hartree–Fock": 0.462, "MP2": 0.46, "CCSD(T)": 0.459}, {"member": "Ne", "r²SCAN": 0.524, "LDA": 0.519, "PBE0": 0.524, "ωB97M-V": 0.524, "Hartree–Fock": 0.529, "MP2": 0.527, "CCSD(T)": 0.526}, {"member": "Na", "r²SCAN": 0.552, "LDA": 0.548, "PBE0": 0.552, "ωB97M-V": 0.551, "Hartree–Fock": 0.557, "MP2": 0.553, "CCSD(T)": 0.553}, {"member": "Mg", "r²SCAN": 0.569, "LDA": 0.566, "PBE0": 0.569, "ωB97M-V": 0.57, "Hartree–Fock": 0.572, "MP2": 0.57, "CCSD(T)": 0.57}, {"member": "Al", "r²SCAN": 0.576, "LDA": 0.574, "PBE0": 0.576, "ωB97M-V": 0.577, "Hartree–Fock": 0.579, "MP2": 0.577, "CCSD(T)": 0.577}, {"member": "Si", "r²SCAN": 0.581, "LDA": 0.579, "PBE0": 0.581, "ωB97M-V": 0.581, "Hartree–Fock": 0.585, "MP2": 0.582, "CCSD(T)": 0.581}, {"member": "S", "r²SCAN": 0.585, "LDA": 0.582, "PBE0": 0.585, "ωB97M-V": 0.584, "Hartree–Fock": 0.589, "MP2": 0.585, "CCSD(T)": 0.585}, {"member": "Cl", "r²SCAN": 0.595, "LDA": 0.591, "PBE0": 0.594, "ωB97M-V": 0.594, "Hartree–Fock": 0.599, "MP2": 0.594, "CCSD(T)": 0.594}, {"member": "Ar", "r²SCAN": 0.625, "LDA": 0.62, "PBE0": 0.624, "ωB97M-V": 0.624, "Hartree–Fock": 0.627, "MP2": 0.625, "CCSD(T)": 0.624}, {"member": "K", "r²SCAN": 0.639, "LDA": 0.634, "PBE0": 0.639, "ωB97M-V": 0.639, "Hartree–Fock": 0.644, "MP2": 0.64, "CCSD(T)": 0.639}, {"member": "Ca", "r²SCAN": 0.641, "LDA": 0.637, "PBE0": 0.642, "ωB97M-V": 0.643, "Hartree–Fock": 0.649, "MP2": 0.644, "CCSD(T)": 0.644}, {"member": "Sc", "r²SCAN": 0.634, "LDA": 0.629, "PBE0": 0.634, "ωB97M-V": 0.634, "Hartree–Fock": 0.641, "MP2": 0.635, "CCSD(T)": 0.635}, {"member": "Ti", "r²SCAN": 0.629, "LDA": 0.622, "PBE0": 0.628, "ωB97M-V": 0.628, "Hartree–Fock": 0.637, "MP2": 0.629, "CCSD(T)": 0.629}, {"member": "V", "r²SCAN": 0.622, "LDA": 0.616, "PBE0": 0.621, "ωB97M-V": 0.621, "Hartree–Fock": 0.63, "MP2": 0.621, "CCSD(T)": 0.621}, {"member": "Cr", "r²SCAN": 0.621, "LDA": 0.615, "PBE0": 0.62, "ωB97M-V": 0.62, "Hartree–Fock": 0.629, "MP2": 0.62, "CCSD(T)": 0.621}, {"member": "Mn", "r²SCAN": 0.615, "LDA": 0.61, "PBE0": 0.615, "ωB97M-V": 0.616, "Hartree–Fock": 0.627, "MP2": 0.616, "CCSD(T)": 0.618}, {"member": "Fe", "r²SCAN": 0.609, "LDA": 0.604, "PBE0": 0.609, "ωB97M-V": 0.61, "Hartree–Fock": 0.62, "MP2": 0.609, "CCSD(T)": 0.611}, {"member": "Co", "r²SCAN": 0.605, "LDA": 0.599, "PBE0": 0.605, "ωB97M-V": 0.606, "Hartree–Fock": 0.616, "MP2": 0.603, "CCSD(T)": 0.606}, {"member": "Ni", "r²SCAN": 0.605, "LDA": 0.601, "PBE0": 0.605, "ωB97M-V": 0.606, "Hartree–Fock": 0.612, "MP2": 0.605, "CCSD(T)": 0.606}, {"member": "Cu", "r²SCAN": 0.617, "LDA": 0.614, "PBE0": 0.617, "ωB97M-V": 0.618, "Hartree–Fock": 0.62, "MP2": 0.619, "CCSD(T)": 0.618}, {"member": "Zn", "r²SCAN": 0.636, "LDA": 0.633, "PBE0": 0.636, "ωB97M-V": 0.637, "Hartree–Fock": 0.638, "MP2": 0.637, "CCSD(T)": 0.637}, {"member": "Ga", "r²SCAN": 0.645, "LDA": 0.642, "PBE0": 0.646, "ωB97M-V": 0.646, "Hartree–Fock": 0.649, "MP2": 0.646, "CCSD(T)": 0.646}, {"member": "Ge", "r²SCAN": 0.653, "LDA": 0.65, "PBE0": 0.654, "ωB97M-V": 0.654, "Hartree–Fock": 0.658, "MP2": 0.654, "CCSD(T)": 0.654}, {"member": "As", "r²SCAN": 0.659, "LDA": 0.655, "PBE0": 0.659, "ωB97M-V": 0.659, "Hartree–Fock": 0.664, "MP2": 0.659, "CCSD(T)": 0.659}, {"member": "Se", "r²SCAN": 0.667, "LDA": 0.663, "PBE0": 0.667, "ωB97M-V": 0.667, "Hartree–Fock": 0.671, "MP2": 0.667, "CCSD(T)": 0.667}, {"member": "Br", "r²SCAN": 0.681, "LDA": 0.677, "PBE0": 0.681, "ωB97M-V": 0.681, "Hartree–Fock": 0.685, "MP2": 0.68, "CCSD(T)": 0.68}, {"member": "Kr", "r²SCAN": 0.71, "LDA": 0.706, "PBE0": 0.709, "ωB97M-V": 0.71, "Hartree–Fock": 0.713, "MP2": 0.709, "CCSD(T)": 0.709}, {"member": "Sr", "r²SCAN": 0.728, "LDA": 0.725, "PBE0": 0.729, "ωB97M-V": 0.73, "Hartree–Fock": 0.734, "MP2": 0.731, "CCSD(T)": 0.73}, {"member": "Y", "r²SCAN": 0.724, "LDA": 0.72, "PBE0": 0.724, "ωB97M-V": 0.724, "Hartree–Fock": 0.729, "MP2": 0.725, "CCSD(T)": 0.725}, {"member": "Zr", "r²SCAN": 0.72, "LDA": 0.714, "PBE0": 0.719, "ωB97M-V": 0.719, "Hartree–Fock": 0.726, "MP2": 0.719, "CCSD(T)": 0.719}, {"member": "Nb", "r²SCAN": 0.714, "LDA": 0.708, "PBE0": 0.713, "ωB97M-V": 0.712, "Hartree–Fock": 0.721, "MP2": 0.712, "CCSD(T)": 0.712}, {"member": "Mo", "r²SCAN": 0.713, "LDA": 0.707, "PBE0": 0.712, "ωB97M-V": 0.711, "Hartree–Fock": 0.72, "MP2": 0.712, "CCSD(T)": 0.711}, {"member": "Tc", "r²SCAN": 0.705, "LDA": 0.7, "PBE0": 0.705, "ωB97M-V": 0.705, "Hartree–Fock": 0.713, "MP2": 0.705, "CCSD(T)": 0.706}, {"member": "Ru", "r²SCAN": 0.701, "LDA": 0.696, "PBE0": 0.701, "ωB97M-V": 0.7, "Hartree–Fock": 0.707, "MP2": 0.7, "CCSD(T)": 0.7}, {"member": "Rh", "r²SCAN": 0.697, "LDA": 0.692, "PBE0": 0.697, "ωB97M-V": 0.697, "Hartree–Fock": 0.703, "MP2": 0.695, "CCSD(T)": 0.696}, {"member": "Pd", "r²SCAN": 0.704, "LDA": 0.7, "PBE0": 0.704, "ωB97M-V": 0.705, "Hartree–Fock": 0.707, "MP2": 0.704, "CCSD(T)": 0.704}, {"member": "Ag", "r²SCAN": 0.721, "LDA": 0.716, "PBE0": 0.721, "ωB97M-V": 0.721, "Hartree–Fock": 0.725, "MP2": 0.72, "CCSD(T)": 0.72}, {"member": "Cd", "r²SCAN": 0.74, "LDA": 0.736, "PBE0": 0.74, "ωB97M-V": 0.741, "Hartree–Fock": 0.744, "MP2": 0.741, "CCSD(T)": 0.741}, {"member": "In", "r²SCAN": 0.749, "LDA": 0.745, "PBE0": 0.749, "ωB97M-V": 0.75, "Hartree–Fock": 0.754, "MP2": 0.749, "CCSD(T)": 0.75}, {"member": "Sb", "r²SCAN": 0.762, "LDA": 0.756, "PBE0": 0.761, "ωB97M-V": 0.761, "Hartree–Fock": 0.768, "MP2": 0.761, "CCSD(T)": 0.762}, {"member": "Te", "r²SCAN": 0.766, "LDA": 0.761, "PBE0": 0.765, "ωB97M-V": 0.766, "Hartree–Fock": 0.771, "MP2": 0.765, "CCSD(T)": 0.766}, {"member": "I", "r²SCAN": 0.773, "LDA": 0.768, "PBE0": 0.772, "ωB97M-V": 0.773, "Hartree–Fock": 0.778, "MP2": 0.772, "CCSD(T)": 0.772}, {"member": "Xe", "r²SCAN": 0.794, "LDA": 0.79, "PBE0": 0.794, "ωB97M-V": 0.795, "Hartree–Fock": 0.8, "MP2": 0.794, "CCSD(T)": 0.794}, {"member": "Cs", "r²SCAN": 0.801, "LDA": 0.797, "PBE0": 0.801, "ωB97M-V": 0.802, "Hartree–Fock": 0.809, "MP2": 0.802, "CCSD(T)": 0.802}, {"member": "Ba", "r²SCAN": 0.796, "LDA": 0.792, "PBE0": 0.797, "ωB97M-V": 0.799, "Hartree–Fock": 0.806, "MP2": 0.801, "CCSD(T)": 0.801}, {"member": "Lu", "r²SCAN": 0.738, "LDA": 0.735, "PBE0": 0.74, "ωB97M-V": 0.74, "Hartree–Fock": 0.745, "MP2": 0.737, "CCSD(T)": 0.739}, {"member": "Hf", "r²SCAN": 0.741, "LDA": 0.737, "PBE0": 0.742, "ωB97M-V": 0.742, "Hartree–Fock": 0.749, "MP2": 0.739, "CCSD(T)": 0.741}, {"member": "Ta", "r²SCAN": 0.74, "LDA": 0.735, "PBE0": 0.741, "ωB97M-V": 0.741, "Hartree–Fock": 0.748, "MP2": 0.738, "CCSD(T)": 0.74}, {"member": "W", "r²SCAN": 0.742, "LDA": 0.737, "PBE0": 0.742, "ωB97M-V": 0.741, "Hartree–Fock": 0.751, "MP2": 0.74, "CCSD(T)": 0.741}, {"member": "Re", "r²SCAN": 0.741, "LDA": 0.736, "PBE0": 0.741, "ωB97M-V": 0.742, "Hartree–Fock": 0.749, "MP2": 0.74, "CCSD(T)": 0.741}, {"member": "Os", "r²SCAN": 0.738, "LDA": 0.733, "PBE0": 0.738, "ωB97M-V": 0.738, "Hartree–Fock": 0.745, "MP2": 0.736, "CCSD(T)": 0.738}, {"member": "Ir", "r²SCAN": 0.736, "LDA": 0.731, "PBE0": 0.736, "ωB97M-V": 0.736, "Hartree–Fock": 0.742, "MP2": 0.733, "CCSD(T)": 0.735}, {"member": "Pt", "r²SCAN": 0.741, "LDA": 0.737, "PBE0": 0.741, "ωB97M-V": 0.742, "Hartree–Fock": 0.745, "MP2": 0.74, "CCSD(T)": 0.74}, {"member": "Au", "r²SCAN": 0.757, "LDA": 0.753, "PBE0": 0.757, "ωB97M-V": 0.758, "Hartree–Fock": 0.762, "MP2": 0.756, "CCSD(T)": 0.756}, {"member": "Hg", "r²SCAN": 0.78, "LDA": 0.775, "PBE0": 0.78, "ωB97M-V": 0.78, "Hartree–Fock": 0.783, "MP2": 0.785, "CCSD(T)": 0.784}, {"member": "Tl", "r²SCAN": 0.79, "LDA": 0.785, "PBE0": 0.79, "ωB97M-V": 0.79, "Hartree–Fock": 0.795, "MP2": 0.795, "CCSD(T)": 0.794}, {"member": "Pb", "r²SCAN": 0.8, "LDA": 0.795, "PBE0": 0.8, "ωB97M-V": 0.8, "Hartree–Fock": 0.806, "MP2": 0.8, "CCSD(T)": 0.8}, {"member": "Bi", "r²SCAN": 0.807, "LDA": 0.801, "PBE0": 0.806, "ωB97M-V": 0.806, "Hartree–Fock": 0.813, "MP2": 0.807, "CCSD(T)": 0.807}], "agreement": {"margin": 0.005, "all methods but Hartree–Fock": {"on_each_member's_sign": {"agree": 66, "disagree": 0}, "on_each_pair's_order": {"agree": 2060, "disagree": 0, "too_close_to_tell": 85}}, "all methods": {"on_each_member's_sign": {"agree": 66, "disagree": 0}, "on_each_pair's_order": {"agree": 2047, "disagree": 0, "too_close_to_tell": 98}}, "LDA against r²SCAN": {"on_each_member's_sign": {"agree": 66, "disagree": 0}, "on_each_pair's_order": {"agree": 2067, "disagree": 0, "too_close_to_tell": 78}, "mean_difference": -0.00415, "mean_absolute_difference_as_percent_of_the_mean_size": 0.6, "mean_absolute_difference_in_changes_between_members_as_percent_of_their_mean_size": 1.1}, "PBE0 against r²SCAN": {"on_each_member's_sign": {"agree": 66, "disagree": 0}, "on_each_pair's_order": {"agree": 2067, "disagree": 0, "too_close_to_tell": 78}, "mean_difference": -6.06e-05, "mean_absolute_difference_as_percent_of_the_mean_size": 0.1, "mean_absolute_difference_in_changes_between_members_as_percent_of_their_mean_size": 0.4}, "ωB97M-V against r²SCAN": {"on_each_member's_sign": {"agree": 66, "disagree": 0}, "on_each_pair's_order": {"agree": 2064, "disagree": 0, "too_close_to_tell": 81}, "mean_difference": 0.000182, "mean_absolute_difference_as_percent_of_the_mean_size": 0.1, "mean_absolute_difference_in_changes_between_members_as_percent_of_their_mean_size": 0.8}, "MP2 against r²SCAN": {"on_each_member's_sign": {"agree": 66, "disagree": 0}, "on_each_pair's_order": {"agree": 2063, "disagree": 0, "too_close_to_tell": 82}, "mean_difference": 0.000167, "mean_absolute_difference_as_percent_of_the_mean_size": 0.2, "mean_absolute_difference_in_changes_between_members_as_percent_of_their_mean_size": 1.3}, "CCSD(T) against r²SCAN": {"on_each_member's_sign": {"agree": 66, "disagree": 0}, "on_each_pair's_order": {"agree": 2064, "disagree": 0, "too_close_to_tell": 81}, "mean_difference": 0.000409, "mean_absolute_difference_as_percent_of_the_mean_size": 0.2, "mean_absolute_difference_in_changes_between_members_as_percent_of_their_mean_size": 1.0}, "Hartree–Fock against r²SCAN": {"on_each_member's_sign": {"agree": 66, "disagree": 0}, "on_each_pair's_order": {"agree": 2055, "disagree": 0, "too_close_to_tell": 90}, "mean_difference": 0.00539, "mean_absolute_difference_as_percent_of_the_mean_size": 0.8, "mean_absolute_difference_in_changes_between_members_as_percent_of_their_mean_size": 2.0}}}, {"quantity": "the closest approach at 100 eV less the ZBL formula's, in % of that", "methods_and_checks": [{"for": ["H", "He", "Li", "Be", "B", "C", "N", "O", "F", "Ne", "Na", "Mg", "Al", "Si", "S", "Cl", "Ar", "K", "Ca", "Sc", "Ti", "V", "Cr", "Mn", "Fe", "Co", "Ni", "Cu", "Zn", "Ga", "Ge", "As", "Se", "Br", "Kr", "Sr", "Y", "Zr", "Nb", "Mo", "Ru", "Rh", "Pd", "Ag", "Cd", "In", "Sb", "Te", "I", "Xe", "Cs", "Ba", "Lu", "Hf", "Ta", "W", "Re", "Os", "Ir", "Pt", "Au", "Hg", "Tl", "Pb", "Bi"], "about": "All-electron calculations in PySCF, spin-unrestricted, with scalar relativity (spin-free X2C), Gaussian nuclei, density fitting and no spin–orbit coupling. The basis is Dyall's uncontracted all-electron triple-zeta one, to which we added even-tempered diffuse functions, and d and f functions in its gaps. It has no counterpoise correction. Of the functionals, r²SCAN is the main one, and only ωB97M-V has a term for dispersion. At each distance r²SCAN searched the spins and the numbers of filled σ, π, δ and φ orbitals, in the like double-zeta basis, with real orbitals and the symmetry C2v. It moved one electron at a time, tried the neighbouring distances' configurations and orbitals, and tried opposite spins on the two atoms. The other methods ranked up to twelve of its configurations within 2 eV of its lowest, in that basis. Its own lowest few and each of theirs were then run in the triple-zeta basis, where each method gives its lowest. They all start from r²SCAN's orbitals, so they can miss a state that it puts higher or lacks, as where Hartree–Fock would part the two spins further, or slide into another of the same symmetry. No solution's stability was tested, so one may be a saddle point, and too high. For each free atom, up to eight within 2 eV were run in every method. A d-block atom was also run from every high-spin filling of its s and d orbitals, and of their hybrids. Under about 100 eV, Hartree–Fock then made a like search of its own for the pair, and gives the lower of its two results. MP2 and CCSD(T) weren't run on that search's states. The turning point of a head-on collision with that energy in the centre-of-mass frame, by interpolating each method's energies. MP2 and CCSD(T) freeze the inner shells of heavy pairs. Hartree–Fock has no correlation, so it's also tallied apart. Pairs of noble gases missed our check against 26 curves of 14 pairs, which were fitted to the scattering of fast beams between 1954 and 1974, and mostly come from one review (Leonas, Sov. Phys. Usp. 15, 266 (1973)). At the middles of those curves, from 0.4 to 78 eV, r²SCAN's closest approach is off by a mean 5.4% (the mark was 5%, the signed mean is +3.7% and the worst 13%), CCSD(T)'s by 5.4% and the ZBL formula's by 9.7%. In its changes between pairs, of a mean 0.61 Å, r²SCAN is off by 21% (the mark was a third), with the right sign in 219 of the 222 over 0.1 Å. Other pairs are unchecked."}, {"for": ["Tc"], "about": "All-electron calculations in PySCF, spin-unrestricted, with scalar relativity (spin-free X2C), Gaussian nuclei, density fitting and no spin–orbit coupling. The basis is Dyall's uncontracted all-electron triple-zeta one, to which we added even-tempered diffuse functions, and d and f functions in its gaps. It has no counterpoise correction. Of the functionals, r²SCAN is the main one, and only ωB97M-V has a term for dispersion. At each distance r²SCAN searched the spins and the numbers of filled σ, π, δ and φ orbitals, in the like double-zeta basis, with real orbitals and the symmetry C2v. It moved one electron at a time, tried the neighbouring distances' configurations and orbitals, and tried opposite spins on the two atoms. The other methods ranked up to twelve of its configurations within 2 eV of its lowest, in that basis. Its own lowest few and each of theirs were then run in the triple-zeta basis, where each method gives its lowest. They all start from r²SCAN's orbitals, so they can miss a state that it puts higher or lacks, as where Hartree–Fock would part the two spins further, or slide into another of the same symmetry. No solution's stability was tested, so one may be a saddle point, and too high. For each free atom, up to eight within 2 eV were run in every method. A d-block atom was also run from every high-spin filling of its s and d orbitals, and of their hybrids. Under about 100 eV, Hartree–Fock then made a like search of its own for the pair, and gives the lower of its two results. MP2 and CCSD(T) weren't run on that search's states. Since r²SCAN doesn't keep Tc's d⁵s², every method, with MP2 and CCSD(T), was also run under about 15 eV from the free atoms' Hartree–Fock orbitals, with Tc in that state and any spins opposed, and gives its lowest result. The turning point of a head-on collision with that energy in the centre-of-mass frame, by interpolating each method's energies. MP2 and CCSD(T) freeze the inner shells of heavy pairs. Hartree–Fock has no correlation, so it's also tallied apart. Pairs of noble gases missed our check against 26 curves of 14 pairs, which were fitted to the scattering of fast beams between 1954 and 1974, and mostly come from one review (Leonas, Sov. Phys. Usp. 15, 266 (1973)). At the middles of those curves, from 0.4 to 78 eV, r²SCAN's closest approach is off by a mean 5.4% (the mark was 5%, the signed mean is +3.7% and the worst 13%), CCSD(T)'s by 5.4% and the ZBL formula's by 9.7%. In its changes between pairs, of a mean 0.61 Å, r²SCAN is off by 21% (the mark was a third), with the right sign in 219 of the 222 over 0.1 Å. Other pairs are unchecked."}], "members": [{"member": "H", "r²SCAN": 2.0, "LDA": 2.1, "PBE0": 2.0, "ωB97M-V": 1.7, "Hartree–Fock": 2.3, "MP2": 2.1, "CCSD(T)": 1.6}, {"member": "He", "r²SCAN": 11.5, "LDA": 10.9, "PBE0": 11.6, "ωB97M-V": 11.5, "Hartree–Fock": 12.5, "MP2": 12.1, "CCSD(T)": 12.0}, {"member": "Li", "r²SCAN": 12.5, "LDA": 11.7, "PBE0": 12.4, "ωB97M-V": 12.1, "Hartree–Fock": 13.5, "MP2": 12.7, "CCSD(T)": 12.4}, {"member": "Be", "r²SCAN": 8.6, "LDA": 8.3, "PBE0": 8.8, "ωB97M-V": 9.0, "Hartree–Fock": 9.1, "MP2": 8.9, "CCSD(T)": 9.1}, {"member": "B", "r²SCAN": 3.3, "LDA": 2.8, "PBE0": 3.4, "ωB97M-V": 3.4, "Hartree–Fock": 4.0, "MP2": 3.5, "CCSD(T)": 3.6}, {"member": "C", "r²SCAN": -1.5, "LDA": -2.1, "PBE0": -1.5, "ωB97M-V": -1.5, "Hartree–Fock": -0.7, "MP2": -1.4, "CCSD(T)": -1.4}, {"member": "N", "r²SCAN": -6.2, "LDA": -6.9, "PBE0": -6.2, "ωB97M-V": -6.3, "Hartree–Fock": -5.2, "MP2": -6.2, "CCSD(T)": -6.1}, {"member": "O", "r²SCAN": -8.1, "LDA": -8.8, "PBE0": -8.1, "ωB97M-V": -8.1, "Hartree–Fock": -7.6, "MP2": -8.1, "CCSD(T)": -8.1}, {"member": "F", "r²SCAN": -5.6, "LDA": -6.5, "PBE0": -5.7, "ωB97M-V": -5.7, "Hartree–Fock": -5.1, "MP2": -5.7, "CCSD(T)": -5.7}, {"member": "Ne", "r²SCAN": 4.2, "LDA": 3.2, "PBE0": 4.1, "ωB97M-V": 4.2, "Hartree–Fock": 5.1, "MP2": 4.7, "CCSD(T)": 4.6}, {"member": "Na", "r²SCAN": 6.5, "LDA": 5.7, "PBE0": 6.5, "ωB97M-V": 6.4, "Hartree–Fock": 7.5, "MP2": 6.8, "CCSD(T)": 6.7}, {"member": "Mg", "r²SCAN": 7.0, "LDA": 6.5, "PBE0": 7.0, "ωB97M-V": 7.1, "Hartree–Fock": 7.7, "MP2": 7.2, "CCSD(T)": 7.2}, {"member": "Al", "r²SCAN": 5.9, "LDA": 5.5, "PBE0": 5.9, "ωB97M-V": 6.0, "Hartree–Fock": 6.4, "MP2": 6.0, "CCSD(T)": 6.0}, {"member": "Si", "r²SCAN": 4.6, "LDA": 4.1, "PBE0": 4.6, "ωB97M-V": 4.6, "Hartree–Fock": 5.2, "MP2": 4.7, "CCSD(T)": 4.6}, {"member": "S", "r²SCAN": 1.4, "LDA": 0.8, "PBE0": 1.4, "ωB97M-V": 1.3, "Hartree–Fock": 2.1, "MP2": 1.4, "CCSD(T)": 1.4}, {"member": "Cl", "r²SCAN": 1.4, "LDA": 0.8, "PBE0": 1.4, "ωB97M-V": 1.3, "Hartree–Fock": 2.1, "MP2": 1.3, "CCSD(T)": 1.3}, {"member": "Ar", "r²SCAN": 4.9, "LDA": 4.2, "PBE0": 4.8, "ωB97M-V": 4.9, "Hartree–Fock": 5.4, "MP2": 4.9, "CCSD(T)": 4.8}, {"member": "K", "r²SCAN": 5.8, "LDA": 5.0, "PBE0": 5.8, "ωB97M-V": 5.8, "Hartree–Fock": 6.8, "MP2": 6.0, "CCSD(T)": 5.9}, {"member": "Ca", "r²SCAN": 4.7, "LDA": 4.1, "PBE0": 4.9, "ωB97M-V": 5.0, "Hartree–Fock": 6.1, "MP2": 5.3, "CCSD(T)": 5.3}, {"member": "Sc", "r²SCAN": 2.3, "LDA": 1.5, "PBE0": 2.3, "ωB97M-V": 2.4, "Hartree–Fock": 3.4, "MP2": 2.5, "CCSD(T)": 2.5}, {"member": "Ti", "r²SCAN": 0.4, "LDA": -0.7, "PBE0": 0.2, "ωB97M-V": 0.2, "Hartree–Fock": 1.6, "MP2": 0.3, "CCSD(T)": 0.4}, {"member": "V", "r²SCAN": -1.8, "LDA": -2.8, "PBE0": -2.0, "ωB97M-V": -2.1, "Hartree–Fock": -0.6, "MP2": -2.1, "CCSD(T)": -2.0}, {"member": "Cr", "r²SCAN": -3.0, "LDA": -3.9, "PBE0": -3.1, "ωB97M-V": -3.3, "Hartree–Fock": -1.8, "MP2": -3.1, "CCSD(T)": -3.1}, {"member": "Mn", "r²SCAN": -4.9, "LDA": -5.8, "PBE0": -4.8, "ωB97M-V": -4.7, "Hartree–Fock": -3.0, "MP2": -4.8, "CCSD(T)": -4.5}, {"member": "Fe", "r²SCAN": -6.7, "LDA": -7.5, "PBE0": -6.7, "ωB97M-V": -6.6, "Hartree–Fock": -5.0, "MP2": -6.8, "CCSD(T)": -6.4}, {"member": "Co", "r²SCAN": -8.2, "LDA": -9.1, "PBE0": -8.2, "ωB97M-V": -8.1, "Hartree–Fock": -6.5, "MP2": -8.4, "CCSD(T)": -8.0}, {"member": "Ni", "r²SCAN": -9.0, "LDA": -9.6, "PBE0": -8.9, "ωB97M-V": -8.8, "Hartree–Fock": -7.8, "MP2": -8.9, "CCSD(T)": -8.9}, {"member": "Cu", "r²SCAN": -7.9, "LDA": -8.4, "PBE0": -7.8, "ωB97M-V": -7.8, "Hartree–Fock": -7.5, "MP2": -7.6, "CCSD(T)": -7.8}, {"member": "Zn", "r²SCAN": -5.8, "LDA": -6.3, "PBE0": -5.7, "ωB97M-V": -5.7, "Hartree–Fock": -5.4, "MP2": -5.6, "CCSD(T)": -5.7}, {"member": "Ga", "r²SCAN": -5.2, "LDA": -5.6, "PBE0": -5.1, "ωB97M-V": -5.0, "Hartree–Fock": -4.6, "MP2": -5.1, "CCSD(T)": -5.0}, {"member": "Ge", "r²SCAN": -4.7, "LDA": -5.1, "PBE0": -4.6, "ωB97M-V": -4.6, "Hartree–Fock": -3.9, "MP2": -4.6, "CCSD(T)": -4.5}, {"member": "As", "r²SCAN": -4.5, "LDA": -5.1, "PBE0": -4.5, "ωB97M-V": -4.5, "Hartree–Fock": -3.7, "MP2": -4.5, "CCSD(T)": -4.5}, {"member": "Se", "r²SCAN": -4.0, "LDA": -4.5, "PBE0": -3.9, "ωB97M-V": -3.9, "Hartree–Fock": -3.4, "MP2": -4.0, "CCSD(T)": -4.0}, {"member": "Br", "r²SCAN": -2.6, "LDA": -3.1, "PBE0": -2.6, "ωB97M-V": -2.6, "Hartree–Fock": -2.0, "MP2": -2.7, "CCSD(T)": -2.7}, {"member": "Kr", "r²SCAN": 0.9, "LDA": 0.3, "PBE0": 0.8, "ωB97M-V": 0.9, "Hartree–Fock": 1.3, "MP2": 0.9, "CCSD(T)": 0.8}, {"member": "Sr", "r²SCAN": 2.3, "LDA": 1.9, "PBE0": 2.4, "ωB97M-V": 2.6, "Hartree–Fock": 3.2, "MP2": 2.7, "CCSD(T)": 2.6}, {"member": "Y", "r²SCAN": 1.2, "LDA": 0.6, "PBE0": 1.1, "ωB97M-V": 1.2, "Hartree–Fock": 1.9, "MP2": 1.3, "CCSD(T)": 1.3}, {"member": "Zr", "r²SCAN": 0.0, "LDA": -0.7, "PBE0": -0.1, "ωB97M-V": -0.1, "Hartree–Fock": 0.9, "MP2": 0.0, "CCSD(T)": 0.0}, {"member": "Nb", "r²SCAN": -1.2, "LDA": -2.1, "PBE0": -1.4, "ωB97M-V": -1.6, "Hartree–Fock": -0.3, "MP2": -1.5, "CCSD(T)": -1.6}, {"member": "Mo", "r²SCAN": -1.9, "LDA": -2.8, "PBE0": -2.1, "ωB97M-V": -2.2, "Hartree–Fock": -1.0, "MP2": -2.1, "CCSD(T)": -2.1}, {"member": "Tc", "r²SCAN": -3.4, "LDA": -4.2, "PBE0": -3.5, "ωB97M-V": -3.5, "Hartree–Fock": -2.4, "MP2": -3.5, "CCSD(T)": -3.4}, {"member": "Ru", "r²SCAN": -4.5, "LDA": -5.2, "PBE0": -4.5, "ωB97M-V": -4.6, "Hartree–Fock": -3.6, "MP2": -4.6, "CCSD(T)": -4.6}, {"member": "Rh", "r²SCAN": -5.5, "LDA": -6.2, "PBE0": -5.5, "ωB97M-V": -5.5, "Hartree–Fock": -4.6, "MP2": -5.7, "CCSD(T)": -5.5}, {"member": "Pd", "r²SCAN": -5.0, "LDA": -5.4, "PBE0": -4.9, "ωB97M-V": -4.8, "Hartree–Fock": -4.6, "MP2": -4.9, "CCSD(T)": -5.0}, {"member": "Ag", "r²SCAN": -3.1, "LDA": -3.7, "PBE0": -3.1, "ωB97M-V": -3.1, "Hartree–Fock": -2.5, "MP2": -3.2, "CCSD(T)": -3.2}, {"member": "Cd", "r²SCAN": -0.9, "LDA": -1.5, "PBE0": -0.9, "ωB97M-V": -0.9, "Hartree–Fock": -0.4, "MP2": -0.9, "CCSD(T)": -0.8}, {"member": "In", "r²SCAN": -0.1, "LDA": -0.7, "PBE0": -0.1, "ωB97M-V": -0.1, "Hartree–Fock": 0.6, "MP2": -0.1, "CCSD(T)": 0.0}, {"member": "Sb", "r²SCAN": 0.7, "LDA": 0.0, "PBE0": 0.7, "ωB97M-V": 0.7, "Hartree–Fock": 1.6, "MP2": 0.7, "CCSD(T)": 0.7}, {"member": "Te", "r²SCAN": 0.9, "LDA": 0.3, "PBE0": 0.8, "ωB97M-V": 0.9, "Hartree–Fock": 1.6, "MP2": 0.8, "CCSD(T)": 0.9}, {"member": "I", "r²SCAN": 1.4, "LDA": 0.9, "PBE0": 1.4, "ωB97M-V": 1.4, "Hartree–Fock": 2.1, "MP2": 1.3, "CCSD(T)": 1.4}, {"member": "Xe", "r²SCAN": 3.9, "LDA": 3.3, "PBE0": 3.9, "ωB97M-V": 3.9, "Hartree–Fock": 4.6, "MP2": 3.9, "CCSD(T)": 3.9}, {"member": "Cs", "r²SCAN": 4.4, "LDA": 3.8, "PBE0": 4.4, "ωB97M-V": 4.5, "Hartree–Fock": 5.4, "MP2": 4.6, "CCSD(T)": 4.5}, {"member": "Ba", "r²SCAN": 3.3, "LDA": 2.9, "PBE0": 3.5, "ωB97M-V": 3.7, "Hartree–Fock": 4.7, "MP2": 4.0, "CCSD(T)": 4.0}, {"member": "Lu", "r²SCAN": -8.2, "LDA": -8.6, "PBE0": -8.1, "ωB97M-V": -8.0, "Hartree–Fock": -7.3, "MP2": -8.4, "CCSD(T)": -8.1}, {"member": "Hf", "r²SCAN": -8.1, "LDA": -8.6, "PBE0": -8.0, "ωB97M-V": -8.0, "Hartree–Fock": -7.1, "MP2": -8.4, "CCSD(T)": -8.1}, {"member": "Ta", "r²SCAN": -8.4, "LDA": -9.0, "PBE0": -8.4, "ωB97M-V": -8.3, "Hartree–Fock": -7.4, "MP2": -8.7, "CCSD(T)": -8.5}, {"member": "W", "r²SCAN": -8.4, "LDA": -9.1, "PBE0": -8.4, "ωB97M-V": -8.5, "Hartree–Fock": -7.3, "MP2": -8.7, "CCSD(T)": -8.6}, {"member": "Re", "r²SCAN": -8.8, "LDA": -9.4, "PBE0": -8.7, "ωB97M-V": -8.7, "Hartree–Fock": -7.7, "MP2": -8.9, "CCSD(T)": -8.8}, {"member": "Os", "r²SCAN": -9.4, "LDA": -9.9, "PBE0": -9.3, "ωB97M-V": -9.3, "Hartree–Fock": -8.5, "MP2": -9.5, "CCSD(T)": -9.4}, {"member": "Ir", "r²SCAN": -9.8, "LDA": -10.4, "PBE0": -9.8, "ωB97M-V": -9.8, "Hartree–Fock": -9.0, "MP2": -10.1, "CCSD(T)": -9.9}, {"member": "Pt", "r²SCAN": -9.4, "LDA": -9.8, "PBE0": -9.3, "ωB97M-V": -9.3, "Hartree–Fock": -8.8, "MP2": -9.5, "CCSD(T)": -9.4}, {"member": "Au", "r²SCAN": -7.6, "LDA": -8.1, "PBE0": -7.6, "ωB97M-V": -7.5, "Hartree–Fock": -7.0, "MP2": -7.7, "CCSD(T)": -7.7}, {"member": "Hg", "r²SCAN": -5.1, "LDA": -5.6, "PBE0": -5.1, "ωB97M-V": -5.1, "Hartree–Fock": -4.6, "MP2": -4.4, "CCSD(T)": -4.5}, {"member": "Tl", "r²SCAN": -4.0, "LDA": -4.6, "PBE0": -4.0, "ωB97M-V": -4.0, "Hartree–Fock": -3.4, "MP2": -3.4, "CCSD(T)": -3.5}, {"member": "Pb", "r²SCAN": -3.0, "LDA": -3.6, "PBE0": -3.0, "ωB97M-V": -3.0, "Hartree–Fock": -2.3, "MP2": -3.0, "CCSD(T)": -2.9}, {"member": "Bi", "r²SCAN": -2.3, "LDA": -3.0, "PBE0": -2.4, "ωB97M-V": -2.4, "Hartree–Fock": -1.5, "MP2": -2.3, "CCSD(T)": -2.3}], "agreement": {"margin": 0.5, "all methods but Hartree–Fock": {"on_each_member's_sign": {"agree": 60, "disagree": 0, "too_close_to_tell": 6}, "on_each_pair's_order": {"agree": 1976, "disagree": 1, "too_close_to_tell": 168}}, "all methods": {"on_each_member's_sign": {"agree": 58, "disagree": 3, "too_close_to_tell": 5}, "on_each_pair's_order": {"agree": 1948, "disagree": 5, "too_close_to_tell": 192}}, "LDA against r²SCAN": {"on_each_member's_sign": {"agree": 60, "disagree": 0, "too_close_to_tell": 6}, "on_each_pair's_order": {"agree": 2000, "disagree": 0, "too_close_to_tell": 145}, "mean_difference": -0.621, "mean_absolute_difference_as_percent_of_the_mean_size": 13.1, "mean_absolute_difference_in_changes_between_members_as_percent_of_their_mean_size": 3.3}, "PBE0 against r²SCAN": {"on_each_member's_sign": {"agree": 63, "disagree": 0, "too_close_to_tell": 3}, "on_each_pair's_order": {"agree": 2013, "disagree": 0, "too_close_to_tell": 132}, "mean_difference": 0.00455, "mean_absolute_difference_as_percent_of_the_mean_size": 1.3, "mean_absolute_difference_in_changes_between_members_as_percent_of_their_mean_size": 1.6}, "ωB97M-V against r²SCAN": {"on_each_member's_sign": {"agree": 63, "disagree": 0, "too_close_to_tell": 3}, "on_each_pair's_order": {"agree": 2004, "disagree": 0, "too_close_to_tell": 141}, "mean_difference": 0.0136, "mean_absolute_difference_as_percent_of_the_mean_size": 2.3, "mean_absolute_difference_in_changes_between_members_as_percent_of_their_mean_size": 2.7}, "MP2 against r²SCAN": {"on_each_member's_sign": {"agree": 63, "disagree": 0, "too_close_to_tell": 3}, "on_each_pair's_order": {"agree": 1999, "disagree": 0, "too_close_to_tell": 146}, "mean_difference": 0.05, "mean_absolute_difference_as_percent_of_the_mean_size": 3.7, "mean_absolute_difference_in_changes_between_members_as_percent_of_their_mean_size": 4.2}, "CCSD(T) against r²SCAN": {"on_each_member's_sign": {"agree": 63, "disagree": 0, "too_close_to_tell": 3}, "on_each_pair's_order": {"agree": 1997, "disagree": 0, "too_close_to_tell": 148}, "mean_difference": 0.0758, "mean_absolute_difference_as_percent_of_the_mean_size": 3.3, "mean_absolute_difference_in_changes_between_members_as_percent_of_their_mean_size": 3.7}, "Hartree–Fock against r²SCAN": {"on_each_member's_sign": {"agree": 61, "disagree": 0, "too_close_to_tell": 5}, "on_each_pair's_order": {"agree": 1976, "disagree": 0, "too_close_to_tell": 169}, "mean_difference": 0.839, "mean_absolute_difference_as_percent_of_the_mean_size": 17.7, "mean_absolute_difference_in_changes_between_members_as_percent_of_their_mean_size": 5.6}}}, {"quantity": "the closest approach at 1000 eV, in Å", "methods_and_checks": [{"for": ["He", "Li", "Be", "B", "C", "N", "O", "F", "Ne", "Na", "Mg", "Al", "Si", "S", "Cl", "Ar", "K", "Ca", "Sc", "Ti", "V", "Cr", "Mn", "Fe", "Co", "Ni", "Cu", "Zn", "Ga", "Ge", "As", "Se", "Br", "Kr", "Sr", "Y", "Zr", "Nb", "Mo", "Ru", "Rh", "Pd", "Ag", "Cd", "In", "Sb", "Te", "I", "Xe", "Cs", "Ba", "Lu", "Hf", "Ta", "W", "Re", "Os", "Ir", "Pt", "Au", "Hg", "Tl", "Pb", "Bi"], "about": "All-electron calculations in PySCF, spin-unrestricted, with scalar relativity (spin-free X2C), Gaussian nuclei, density fitting and no spin–orbit coupling. The basis is Dyall's uncontracted all-electron triple-zeta one, to which we added even-tempered diffuse functions, and d and f functions in its gaps. It has no counterpoise correction. Of the functionals, r²SCAN is the main one, and only ωB97M-V has a term for dispersion. At each distance r²SCAN searched the spins and the numbers of filled σ, π, δ and φ orbitals, in the like double-zeta basis, with real orbitals and the symmetry C2v. It moved one electron at a time, tried the neighbouring distances' configurations and orbitals, and tried opposite spins on the two atoms. The other methods ranked up to twelve of its configurations within 2 eV of its lowest, in that basis. Its own lowest few and each of theirs were then run in the triple-zeta basis, where each method gives its lowest. They all start from r²SCAN's orbitals, so they can miss a state that it puts higher or lacks, as where Hartree–Fock would part the two spins further, or slide into another of the same symmetry. No solution's stability was tested, so one may be a saddle point, and too high. For each free atom, up to eight within 2 eV were run in every method. A d-block atom was also run from every high-spin filling of its s and d orbitals, and of their hybrids. Under about 100 eV, Hartree–Fock then made a like search of its own for the pair, and gives the lower of its two results. MP2 and CCSD(T) weren't run on that search's states. The turning point of a head-on collision with that energy in the centre-of-mass frame, by interpolating each method's energies. MP2 and CCSD(T) freeze the inner shells of heavy pairs. Hartree–Fock has no correlation, so it's also tallied apart. Pairs of noble gases missed our check against 26 curves of 14 pairs, which were fitted to the scattering of fast beams between 1954 and 1974, and mostly come from one review (Leonas, Sov. Phys. Usp. 15, 266 (1973)). At the middles of those curves, from 0.4 to 78 eV, r²SCAN's closest approach is off by a mean 5.4% (the mark was 5%, the signed mean is +3.7% and the worst 13%), CCSD(T)'s by 5.4% and the ZBL formula's by 9.7%. In its changes between pairs, of a mean 0.61 Å, r²SCAN is off by 21% (the mark was a third), with the right sign in 219 of the 222 over 0.1 Å. Other pairs are unchecked."}, {"for": ["Tc"], "about": "All-electron calculations in PySCF, spin-unrestricted, with scalar relativity (spin-free X2C), Gaussian nuclei, density fitting and no spin–orbit coupling. The basis is Dyall's uncontracted all-electron triple-zeta one, to which we added even-tempered diffuse functions, and d and f functions in its gaps. It has no counterpoise correction. Of the functionals, r²SCAN is the main one, and only ωB97M-V has a term for dispersion. At each distance r²SCAN searched the spins and the numbers of filled σ, π, δ and φ orbitals, in the like double-zeta basis, with real orbitals and the symmetry C2v. It moved one electron at a time, tried the neighbouring distances' configurations and orbitals, and tried opposite spins on the two atoms. The other methods ranked up to twelve of its configurations within 2 eV of its lowest, in that basis. Its own lowest few and each of theirs were then run in the triple-zeta basis, where each method gives its lowest. They all start from r²SCAN's orbitals, so they can miss a state that it puts higher or lacks, as where Hartree–Fock would part the two spins further, or slide into another of the same symmetry. No solution's stability was tested, so one may be a saddle point, and too high. For each free atom, up to eight within 2 eV were run in every method. A d-block atom was also run from every high-spin filling of its s and d orbitals, and of their hybrids. Under about 100 eV, Hartree–Fock then made a like search of its own for the pair, and gives the lower of its two results. MP2 and CCSD(T) weren't run on that search's states. Since r²SCAN doesn't keep Tc's d⁵s², every method, with MP2 and CCSD(T), was also run under about 15 eV from the free atoms' Hartree–Fock orbitals, with Tc in that state and any spins opposed, and gives its lowest result. The turning point of a head-on collision with that energy in the centre-of-mass frame, by interpolating each method's energies. MP2 and CCSD(T) freeze the inner shells of heavy pairs. Hartree–Fock has no correlation, so it's also tallied apart. Pairs of noble gases missed our check against 26 curves of 14 pairs, which were fitted to the scattering of fast beams between 1954 and 1974, and mostly come from one review (Leonas, Sov. Phys. Usp. 15, 266 (1973)). At the middles of those curves, from 0.4 to 78 eV, r²SCAN's closest approach is off by a mean 5.4% (the mark was 5%, the signed mean is +3.7% and the worst 13%), CCSD(T)'s by 5.4% and the ZBL formula's by 9.7%. In its changes between pairs, of a mean 0.61 Å, r²SCAN is off by 21% (the mark was a third), with the right sign in 219 of the 222 over 0.1 Å. Other pairs are unchecked."}], "members": [{"member": "He", "r²SCAN": 0.064, "LDA": 0.064, "PBE0": 0.064, "ωB97M-V": 0.064, "Hartree–Fock": 0.064, "MP2": 0.064, "CCSD(T)": 0.064}, {"member": "Li", "r²SCAN": 0.086, "LDA": 0.086, "PBE0": 0.086, "ωB97M-V": 0.086, "Hartree–Fock": 0.086, "MP2": 0.086, "CCSD(T)": 0.086}, {"member": "Be", "r²SCAN": 0.105, "LDA": 0.105, "PBE0": 0.105, "ωB97M-V": 0.105, "Hartree–Fock": 0.105, "MP2": 0.105, "CCSD(T)": 0.105}, {"member": "B", "r²SCAN": 0.121, "LDA": 0.121, "PBE0": 0.121, "ωB97M-V": 0.121, "Hartree–Fock": 0.121, "MP2": 0.121, "CCSD(T)": 0.121}, {"member": "C", "r²SCAN": 0.135, "LDA": 0.135, "PBE0": 0.135, "ωB97M-V": 0.135, "Hartree–Fock": 0.135, "MP2": 0.135, "CCSD(T)": 0.135}, {"member": "N", "r²SCAN": 0.146, "LDA": 0.146, "PBE0": 0.146, "ωB97M-V": 0.146, "Hartree–Fock": 0.146, "MP2": 0.146, "CCSD(T)": 0.146}, {"member": "O", "r²SCAN": 0.155, "LDA": 0.155, "PBE0": 0.155, "ωB97M-V": 0.155, "Hartree–Fock": 0.156, "MP2": 0.155, "CCSD(T)": 0.155}, {"member": "F", "r²SCAN": 0.164, "LDA": 0.164, "PBE0": 0.164, "ωB97M-V": 0.164, "Hartree–Fock": 0.164, "MP2": 0.164, "CCSD(T)": 0.164}, {"member": "Ne", "r²SCAN": 0.173, "LDA": 0.173, "PBE0": 0.173, "ωB97M-V": 0.173, "Hartree–Fock": 0.173, "MP2": 0.173, "CCSD(T)": 0.173}, {"member": "Na", "r²SCAN": 0.181, "LDA": 0.181, "PBE0": 0.181, "ωB97M-V": 0.181, "Hartree–Fock": 0.181, "MP2": 0.181, "CCSD(T)": 0.181}, {"member": "Mg", "r²SCAN": 0.189, "LDA": 0.189, "PBE0": 0.189, "ωB97M-V": 0.189, "Hartree–Fock": 0.189, "MP2": 0.189, "CCSD(T)": 0.189}, {"member": "Al", "r²SCAN": 0.197, "LDA": 0.197, "PBE0": 0.197, "ωB97M-V": 0.197, "Hartree–Fock": 0.197, "MP2": 0.197, "CCSD(T)": 0.197}, {"member": "Si", "r²SCAN": 0.205, "LDA": 0.205, "PBE0": 0.205, "ωB97M-V": 0.205, "Hartree–Fock": 0.205, "MP2": 0.205, "CCSD(T)": 0.205}, {"member": "S", "r²SCAN": 0.222, "LDA": 0.221, "PBE0": 0.222, "ωB97M-V": 0.222, "Hartree–Fock": 0.222, "MP2": 0.222, "CCSD(T)": 0.222}, {"member": "Cl", "r²SCAN": 0.23, "LDA": 0.229, "PBE0": 0.23, "ωB97M-V": 0.23, "Hartree–Fock": 0.23, "MP2": 0.23, "CCSD(T)": 0.23}, {"member": "Ar", "r²SCAN": 0.238, "LDA": 0.237, "PBE0": 0.238, "ωB97M-V": 0.238, "Hartree–Fock": 0.238, "MP2": 0.238, "CCSD(T)": 0.238}, {"member": "K", "r²SCAN": 0.244, "LDA": 0.243, "PBE0": 0.244, "ωB97M-V": 0.244, "Hartree–Fock": 0.244, "MP2": 0.244, "CCSD(T)": 0.244}, {"member": "Ca", "r²SCAN": 0.248, "LDA": 0.248, "PBE0": 0.248, "ωB97M-V": 0.248, "Hartree–Fock": 0.249, "MP2": 0.248, "CCSD(T)": 0.248}, {"member": "Sc", "r²SCAN": 0.251, "LDA": 0.251, "PBE0": 0.251, "ωB97M-V": 0.251, "Hartree–Fock": 0.252, "MP2": 0.251, "CCSD(T)": 0.251}, {"member": "Ti", "r²SCAN": 0.254, "LDA": 0.253, "PBE0": 0.253, "ωB97M-V": 0.254, "Hartree–Fock": 0.254, "MP2": 0.254, "CCSD(T)": 0.254}, {"member": "V", "r²SCAN": 0.256, "LDA": 0.255, "PBE0": 0.255, "ωB97M-V": 0.256, "Hartree–Fock": 0.256, "MP2": 0.255, "CCSD(T)": 0.256}, {"member": "Cr", "r²SCAN": 0.257, "LDA": 0.257, "PBE0": 0.257, "ωB97M-V": 0.257, "Hartree–Fock": 0.258, "MP2": 0.257, "CCSD(T)": 0.257}, {"member": "Mn", "r²SCAN": 0.258, "LDA": 0.258, "PBE0": 0.258, "ωB97M-V": 0.258, "Hartree–Fock": 0.259, "MP2": 0.258, "CCSD(T)": 0.258}, {"member": "Fe", "r²SCAN": 0.259, "LDA": 0.259, "PBE0": 0.259, "ωB97M-V": 0.259, "Hartree–Fock": 0.26, "MP2": 0.259, "CCSD(T)": 0.259}, {"member": "Co", "r²SCAN": 0.26, "LDA": 0.26, "PBE0": 0.26, "ωB97M-V": 0.26, "Hartree–Fock": 0.26, "MP2": 0.26, "CCSD(T)": 0.26}, {"member": "Ni", "r²SCAN": 0.261, "LDA": 0.261, "PBE0": 0.261, "ωB97M-V": 0.261, "Hartree–Fock": 0.261, "MP2": 0.261, "CCSD(T)": 0.261}, {"member": "Cu", "r²SCAN": 0.263, "LDA": 0.263, "PBE0": 0.263, "ωB97M-V": 0.263, "Hartree–Fock": 0.263, "MP2": 0.263, "CCSD(T)": 0.263}, {"member": "Zn", "r²SCAN": 0.266, "LDA": 0.266, "PBE0": 0.266, "ωB97M-V": 0.266, "Hartree–Fock": 0.266, "MP2": 0.266, "CCSD(T)": 0.266}, {"member": "Ga", "r²SCAN": 0.269, "LDA": 0.269, "PBE0": 0.269, "ωB97M-V": 0.269, "Hartree–Fock": 0.269, "MP2": 0.269, "CCSD(T)": 0.269}, {"member": "Ge", "r²SCAN": 0.272, "LDA": 0.272, "PBE0": 0.272, "ωB97M-V": 0.272, "Hartree–Fock": 0.272, "MP2": 0.272, "CCSD(T)": 0.272}, {"member": "As", "r²SCAN": 0.275, "LDA": 0.275, "PBE0": 0.275, "ωB97M-V": 0.275, "Hartree–Fock": 0.275, "MP2": 0.275, "CCSD(T)": 0.275}, {"member": "Se", "r²SCAN": 0.279, "LDA": 0.279, "PBE0": 0.279, "ωB97M-V": 0.279, "Hartree–Fock": 0.28, "MP2": 0.279, "CCSD(T)": 0.279}, {"member": "Br", "r²SCAN": 0.285, "LDA": 0.285, "PBE0": 0.285, "ωB97M-V": 0.285, "Hartree–Fock": 0.285, "MP2": 0.285, "CCSD(T)": 0.285}, {"member": "Kr", "r²SCAN": 0.291, "LDA": 0.291, "PBE0": 0.291, "ωB97M-V": 0.291, "Hartree–Fock": 0.292, "MP2": 0.291, "CCSD(T)": 0.291}, {"member": "Sr", "r²SCAN": 0.302, "LDA": 0.302, "PBE0": 0.302, "ωB97M-V": 0.303, "Hartree–Fock": 0.303, "MP2": 0.303, "CCSD(T)": 0.303}, {"member": "Y", "r²SCAN": 0.307, "LDA": 0.306, "PBE0": 0.307, "ωB97M-V": 0.307, "Hartree–Fock": 0.307, "MP2": 0.307, "CCSD(T)": 0.307}, {"member": "Zr", "r²SCAN": 0.311, "LDA": 0.31, "PBE0": 0.311, "ωB97M-V": 0.311, "Hartree–Fock": 0.311, "MP2": 0.311, "CCSD(T)": 0.311}, {"member": "Nb", "r²SCAN": 0.314, "LDA": 0.313, "PBE0": 0.314, "ωB97M-V": 0.314, "Hartree–Fock": 0.315, "MP2": 0.314, "CCSD(T)": 0.314}, {"member": "Mo", "r²SCAN": 0.316, "LDA": 0.316, "PBE0": 0.316, "ωB97M-V": 0.316, "Hartree–Fock": 0.317, "MP2": 0.316, "CCSD(T)": 0.316}, {"member": "Tc", "r²SCAN": 0.318, "LDA": 0.318, "PBE0": 0.318, "ωB97M-V": 0.318, "Hartree–Fock": 0.319, "MP2": 0.318, "CCSD(T)": 0.318}, {"member": "Ru", "r²SCAN": 0.32, "LDA": 0.319, "PBE0": 0.32, "ωB97M-V": 0.32, "Hartree–Fock": 0.321, "MP2": 0.32, "CCSD(T)": 0.32}, {"member": "Rh", "r²SCAN": 0.321, "LDA": 0.321, "PBE0": 0.321, "ωB97M-V": 0.321, "Hartree–Fock": 0.322, "MP2": 0.321, "CCSD(T)": 0.321}, {"member": "Pd", "r²SCAN": 0.323, "LDA": 0.323, "PBE0": 0.323, "ωB97M-V": 0.323, "Hartree–Fock": 0.323, "MP2": 0.323, "CCSD(T)": 0.323}, {"member": "Ag", "r²SCAN": 0.325, "LDA": 0.325, "PBE0": 0.325, "ωB97M-V": 0.325, "Hartree–Fock": 0.326, "MP2": 0.325, "CCSD(T)": 0.325}, {"member": "Cd", "r²SCAN": 0.328, "LDA": 0.328, "PBE0": 0.328, "ωB97M-V": 0.328, "Hartree–Fock": 0.328, "MP2": 0.328, "CCSD(T)": 0.328}, {"member": "In", "r²SCAN": 0.33, "LDA": 0.33, "PBE0": 0.33, "ωB97M-V": 0.33, "Hartree–Fock": 0.33, "MP2": 0.33, "CCSD(T)": 0.33}, {"member": "Sb", "r²SCAN": 0.335, "LDA": 0.334, "PBE0": 0.334, "ωB97M-V": 0.334, "Hartree–Fock": 0.335, "MP2": 0.334, "CCSD(T)": 0.334}, {"member": "Te", "r²SCAN": 0.337, "LDA": 0.337, "PBE0": 0.337, "ωB97M-V": 0.337, "Hartree–Fock": 0.338, "MP2": 0.337, "CCSD(T)": 0.337}, {"member": "I", "r²SCAN": 0.34, "LDA": 0.339, "PBE0": 0.34, "ωB97M-V": 0.34, "Hartree–Fock": 0.34, "MP2": 0.34, "CCSD(T)": 0.34}, {"member": "Xe", "r²SCAN": 0.343, "LDA": 0.342, "PBE0": 0.343, "ωB97M-V": 0.343, "Hartree–Fock": 0.343, "MP2": 0.343, "CCSD(T)": 0.343}, {"member": "Cs", "r²SCAN": 0.345, "LDA": 0.344, "PBE0": 0.344, "ωB97M-V": 0.345, "Hartree–Fock": 0.345, "MP2": 0.345, "CCSD(T)": 0.345}, {"member": "Ba", "r²SCAN": 0.345, "LDA": 0.345, "PBE0": 0.345, "ωB97M-V": 0.345, "Hartree–Fock": 0.346, "MP2": 0.346, "CCSD(T)": 0.346}, {"member": "Lu", "r²SCAN": 0.344, "LDA": 0.344, "PBE0": 0.344, "ωB97M-V": 0.344, "Hartree–Fock": 0.344, "MP2": 0.344, "CCSD(T)": 0.343}, {"member": "Hf", "r²SCAN": 0.345, "LDA": 0.345, "PBE0": 0.345, "ωB97M-V": 0.345, "Hartree–Fock": 0.345, "MP2": 0.345, "CCSD(T)": 0.345}, {"member": "Ta", "r²SCAN": 0.347, "LDA": 0.347, "PBE0": 0.347, "ωB97M-V": 0.347, "Hartree–Fock": 0.347, "MP2": 0.347, "CCSD(T)": 0.347}, {"member": "W", "r²SCAN": 0.349, "LDA": 0.348, "PBE0": 0.349, "ωB97M-V": 0.349, "Hartree–Fock": 0.349, "MP2": 0.348, "CCSD(T)": 0.348}, {"member": "Re", "r²SCAN": 0.35, "LDA": 0.35, "PBE0": 0.35, "ωB97M-V": 0.35, "Hartree–Fock": 0.351, "MP2": 0.35, "CCSD(T)": 0.35}, {"member": "Os", "r²SCAN": 0.352, "LDA": 0.351, "PBE0": 0.352, "ωB97M-V": 0.352, "Hartree–Fock": 0.352, "MP2": 0.351, "CCSD(T)": 0.351}, {"member": "Ir", "r²SCAN": 0.353, "LDA": 0.353, "PBE0": 0.353, "ωB97M-V": 0.353, "Hartree–Fock": 0.353, "MP2": 0.353, "CCSD(T)": 0.353}, {"member": "Pt", "r²SCAN": 0.355, "LDA": 0.355, "PBE0": 0.355, "ωB97M-V": 0.355, "Hartree–Fock": 0.356, "MP2": 0.355, "CCSD(T)": 0.355}, {"member": "Au", "r²SCAN": 0.358, "LDA": 0.358, "PBE0": 0.358, "ωB97M-V": 0.358, "Hartree–Fock": 0.358, "MP2": 0.358, "CCSD(T)": 0.358}, {"member": "Hg", "r²SCAN": 0.362, "LDA": 0.361, "PBE0": 0.362, "ωB97M-V": 0.362, "Hartree–Fock": 0.362, "MP2": 0.362, "CCSD(T)": 0.362}, {"member": "Tl", "r²SCAN": 0.364, "LDA": 0.364, "PBE0": 0.364, "ωB97M-V": 0.364, "Hartree–Fock": 0.364, "MP2": 0.365, "CCSD(T)": 0.364}, {"member": "Pb", "r²SCAN": 0.367, "LDA": 0.366, "PBE0": 0.367, "ωB97M-V": 0.367, "Hartree–Fock": 0.367, "MP2": 0.367, "CCSD(T)": 0.367}, {"member": "Bi", "r²SCAN": 0.37, "LDA": 0.369, "PBE0": 0.37, "ωB97M-V": 0.37, "Hartree–Fock": 0.37, "MP2": 0.37, "CCSD(T)": 0.37}], "agreement": {"margin": 0.005, "all methods but Hartree–Fock": {"on_each_member's_sign": {"agree": 65, "disagree": 0}, "on_each_pair's_order": {"agree": 1970, "disagree": 0, "too_close_to_tell": 110}}, "all methods": {"on_each_member's_sign": {"agree": 65, "disagree": 0}, "on_each_pair's_order": {"agree": 1968, "disagree": 0, "too_close_to_tell": 112}}, "LDA against r²SCAN": {"on_each_member's_sign": {"agree": 65, "disagree": 0}, "on_each_pair's_order": {"agree": 1972, "disagree": 0, "too_close_to_tell": 108}, "mean_difference": -0.000292, "mean_absolute_difference_as_percent_of_the_mean_size": 0.1, "mean_absolute_difference_in_changes_between_members_as_percent_of_their_mean_size": 0.5}, "PBE0 against r²SCAN": {"on_each_member's_sign": {"agree": 65, "disagree": 0}, "on_each_pair's_order": {"agree": 1974, "disagree": 0, "too_close_to_tell": 106}, "mean_difference": -6.15e-05, "mean_absolute_difference_as_percent_of_the_mean_size": 0.0, "mean_absolute_difference_in_changes_between_members_as_percent_of_their_mean_size": 0.1}, "ωB97M-V against r²SCAN": {"on_each_member's_sign": {"agree": 65, "disagree": 0}, "on_each_pair's_order": {"agree": 1975, "disagree": 0, "too_close_to_tell": 105}, "mean_difference": 0.0, "mean_absolute_difference_as_percent_of_the_mean_size": 0.0, "mean_absolute_difference_in_changes_between_members_as_percent_of_their_mean_size": 0.1}, "MP2 against r²SCAN": {"on_each_member's_sign": {"agree": 65, "disagree": 0}, "on_each_pair's_order": {"agree": 1972, "disagree": 0, "too_close_to_tell": 108}, "mean_difference": -1.54e-05, "mean_absolute_difference_as_percent_of_the_mean_size": 0.0, "mean_absolute_difference_in_changes_between_members_as_percent_of_their_mean_size": 0.2}, "CCSD(T) against r²SCAN": {"on_each_member's_sign": {"agree": 65, "disagree": 0}, "on_each_pair's_order": {"agree": 1973, "disagree": 0, "too_close_to_tell": 107}, "mean_difference": -3.08e-05, "mean_absolute_difference_as_percent_of_the_mean_size": 0.0, "mean_absolute_difference_in_changes_between_members_as_percent_of_their_mean_size": 0.2}, "Hartree–Fock against r²SCAN": {"on_each_member's_sign": {"agree": 65, "disagree": 0}, "on_each_pair's_order": {"agree": 1971, "disagree": 0, "too_close_to_tell": 109}, "mean_difference": 0.000292, "mean_absolute_difference_as_percent_of_the_mean_size": 0.1, "mean_absolute_difference_in_changes_between_members_as_percent_of_their_mean_size": 0.5}}}]}